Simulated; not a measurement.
{"formula": "Cu2CdSiSe4", "space_group": "Pmn2_1", "property": "point defect", "of": {"defect": "N on Se's site", "site": ["Se", "2a", 0, 0.2924, 0.1576]}, "method": {"name": "DD-RSH-CAM supercell at one k-point, with the atoms held where r²SCAN left them after a search in PBEsol, and corrected for its size", "program": "VASP 6.6.1, with our DFT code for the band gap and the permittivities, and pydefect 0.10.1 for the correction", "known_error": "Four deep acceptors' levels were 0.4 to 1.2 eV deeper than measured."}, "notes": ["Charges from +1 to −1 were calculated, in a supercell of 48 atoms whose images lie 9.5 Å apart. There, at one mean-value k-point, away from Γ, VASP relaxed nine defect structures with PBEsol, and then, with r²SCAN, the best at each charge that the defect held. A relaxation stops, often at its first step in the second functional, once it is predicted to gain under 4 meV more in the first or 8 meV in the second, and that gain is counted. One that runs out of steps may have up to 50 meV left. The size correction (after Kumagai and Oba) uses a static permittivity of 10.0 to 11.0 by axis. Of three sites it is on the one that is lowest at a charge of −1, by 0.08 and 0.14 eV in PBEsol. Its other charges were started only there, and on another site its levels may differ.", "Only the nearest neighbours are listed, so longer bonds may be left out.", "The remaining notes are on the crystal's structure and ground state.", "r²SCAN puts Cu's and Ag's filled d levels too high, so such a compound's gap is typically 0.6 to 1.1 eV too narrow, and can close."], "caution": "Some of these results are doubtful; see the notes after them.", "structure": {"cell": {"a": 8.016, "b": 6.809, "c": 6.569}, "sites": [["Cu", "4b", 0.2521, 0.1755, 0], ["Cd", "2a", 0, 0.6514, 0.0052], ["Si", "2a", 0, 0.3218, 0.5073], ["Se", "2a", 0, 0.2924, 0.1576], ["Se", "2a", 0, 0.6474, 0.6003], ["Se", "4b", 0.2277, 0.1572, 0.635]], "relaxed_in": "r²SCAN", "starting_structure": "a calculated one from the Materials Project"}, "values": {"host_band_gap_eV": 2.12, "stable_charges": [0, -1], "further_charges_may_be_stable": true, "transition_levels": [{"charges": "0/-1", "above_valence_band_eV": 1.01, "below_conduction_band_eV": 1.12}]}, "ground_state": {"method": "r²SCAN", "program": "our DFT code", "energy_above_hull_meV_per_atom": 0, "magnetic_order": "none"}, "notes_on_the_results": {"notes": ["VASP then ran DD-RSH-CAM on three of the defect's structures and on the perfect cell, with the atoms held. Those are the states that were stable in r²SCAN or might become so, and the hybrid hasn't tested any other charge. The valence-band top is the perfect cell's highest level, moved by r²SCAN's step from its k-point to the true top, and the gap of 2.1 eV is DD-RSH-CAM's by our DFT code. DD-RSH-CAM's share of exact exchange falls from 100% at short range to 12% at long range, which is the inverse of the crystal's electronic permittivity, and is half way between at 0.4 Å. In our tests DD-RSH-CAM gives Cu₂O its measured gap, but makes those of CuCl, CuBr and CuI 0.5 to 0.8 eV too wide.", "As the Fermi level rises through the gap, the defect's charge goes from 0 to −1. (0/−1) lies 1.01 eV above the valence-band top and 1.12 eV below the conduction-band bottom. No positive state was found to be stable in the gap (but no starting structure put a second hole into the first one's distortion).", "Counting from the valence-band top, the study from r²SCAN's energies, in HSE06's gap of 1.6 eV, has (0/−1) at 0.38 eV. That puts (0/−1) 1.18 eV below HSE06's conduction-band bottom. That study's energy at a charge of 0 isn't plain r²SCAN's, whose self-interaction tends to spread a carrier. The trapped hole's energy is taken from its orbital, as calculated in the same structure without that carrier.", "At a charge of −1, it has 1 Si at 1.68 Å, 2 Cu at 1.97 Å and 1 Cd at 2.24 Å, where Se had 1 Si at 2.31 Å, 2 Cu at 2.41 Å and 1 Cd at 2.64 Å, and lies 0.3 Å off the site. At a charge of 0, with one unpaired electron and 78% of the atoms' spin on one Cu, it has 1 Si at 1.70 Å, 2 Cu at 1.93 Å and 1 Cd at 2.31 Å, where Se had 1 Si at 2.31 Å, 2 Cu at 2.41 Å and 1 Cd at 2.64 Å, and lies 0.3 Å off the site, and 2 Cu atoms have moved 0.7 Å towards the defect's site.", "At a charge of 0, DD-RSH-CAM leaves a force of 0.9 eV/Å, net of any in the perfect cell, on an atom, so that state might gain up to some tenths of an eV by relaxing. With self-interaction taken out, the study in r²SCAN traps a hole 0.38 eV from the valence-band top, at a charge of 0. Methods can differ by half an eV or more on such a carrier, even on one structure."]}, "run_times": {"this_property": ["Our DFT code, r²SCAN DFPT permittivity and Born charges with their ground state (16 atoms, 120 k-points, further k-points of its own for the field's response): 2.9 min on 16 vCPUs (AMD EPYC).", "Our DFT code, RPA@r²SCAN dielectric matrix at one q-point with its ground state (16 atoms, 2 k-points, 1,496 empty bands, 150 eV screening cutoff): 28 s on 16 vCPUs (AMD EPYC).", "Our DFT code, DD-RSH-CAM single point (16 atoms, 54 k-points): 3.9 min on 16 vCPUs (AMD EPYC).", "Our DFT code, DD-RSH-CAM's screened stand-in single point with band energies (16 atoms, 54 k-points, bands at 1 k-point): 4.4 min on 16 vCPUs (AMD EPYC).", "Our DFT code, r²SCAN single point (16 atoms, 36 k-points): 22 s on 4 vCPUs (AMD EPYC).", "Our DFT code, HSE06 single point with band energies (16 atoms, 54 k-points, bands at 1 k-point): 3.5 min on 16 vCPUs (AMD EPYC).", "Our DFT code, r²SCAN single point with band energies (16 atoms, 54 k-points, bands at 4 k-points): 33 s on 4 vCPUs (AMD EPYC).", "Our DFT code, r²SCAN DFPT Γ-point phonons, permittivity and Born charges with their ground state (16 atoms, 120 k-points, further k-points of its own for the field's response): 5.0 min on 16 vCPUs (AMD EPYC).", "pydefect, finite-size charge corrections, 13 runs: 2 s each on 4 vCPUs, summing to 26 s.", "Its runs, timed or not, include those on the perfect crystal, and the semilocal search for the defect's structures."]}}